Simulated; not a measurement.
{"formula": "CuCdAlS3", "space_group": "Cm", "property": "surface energy and band edges", "of": {"face": "(1 1 0)", "terminations": ["Cu, with S at 0.54 Å beneath it as cut", "S, with Al at 0.62 Å beneath it as cut"]}, "method": {"name": "r²SCAN on a slab", "program": "dft"}, "notes": ["The cut breaks 5.9 Cu–S (2.28 to 2.33 Å), 3.0 Al–S (2.33 Å) and 3.0 Cd–S (2.53 Å) bonds per nm², for the two new faces together.", "The slab's two sides differ, so its energy and stress are their means, and any pair of numbers is in the order of the terminations.", "The slab is bare and stoichiometric. A learned potential (PET-OMat) chose its cut.", "The remaining notes are on the crystal's structure and ground state.", "r²SCAN puts Cu's and Ag's filled d levels too high, so such a compound's gap is typically 0.6 to 1.1 eV too narrow, and can close."], "caution": "Some of these results are doubtful; see the notes after them.", "values": {"mean_surface_energy_J_per_m2": null, "ionisation_energy_eV": null, "electron_affinity_eV": null}, "structure": {"cell": {"a": 12.811, "b": 3.834, "c": 5.531, "beta": 115.36}, "sites": [["Cu", "2a", 0, 0, 0], ["Cd", "2a", 0.331, 0, 0.3161], ["Al", "2a", 0.6573, 0, 0.632], ["S", "2a", 0.1497, 0, 0.8632], ["S", "2a", 0.5083, 0, 0.2315], ["S", "2a", 0.8283, 0, 0.6111]], "relaxed_in": "r²SCAN", "starting_structure": "a calculated one, made by putting other elements into a structure from the Materials Project or the Crystallography Open Database and relaxing it with the learned potential PET-OMat", "slab": {"atoms": 36, "thickness_A": 21.8, "surface_cell": {"a": 5.53, "b": 6.69, "gamma": 114.2}}}, "ground_state": {"method": "r²SCAN", "program": "dft", "energy_above_hull_meV_per_atom": 28, "magnetic_order": "none"}, "notes_on_the_results": {"notes": ["As cut, the slab seems to have an electric field inside, from a polar cut or from charge that passes between its sides, and it wasn't relaxed. Another termination of this face needn't have one. Such a field tilts a slab's levels, and makes its energy depend on its thickness. So its figures are unreliable, and none is given as a value."], "on_the_method": {"known_error": "None applies, since it gives no value."}}, "run_times": {"this_property": ["The learned potential PET-OMat, first guess at the structure, which DFT may not use (6 atoms): 15 s on 4 vCPUs (AMD EPYC).", "The learned potential PET-OMat, screening and relaxations of candidate slabs, 5 runs (at most 128 atoms): from 47 s (1 face) to 2.4 min (14 faces) on 16 vCPUs, summing to 6.2 min.", "r²SCAN relaxation in a fixed cell, 2 runs (6 k-points, cell with vacuum, 6 steps): 31 s (36 atoms) and 40 s (54 atoms) on 16 vCPUs (AMD EPYC).", "r²SCAN single point, 19 runs: from 23 s (36 atoms, 8 k-points, cell with vacuum) to 5.6 min (72 atoms, 54 k-points, cell with vacuum) on 16 vCPUs (AMD EPYC), summing to 30 min.", "r²SCAN single point, 9 runs: from 11 s (6 atoms, 104 k-points) to 51 s (24 atoms, 24 k-points, cell with vacuum) on 4 vCPUs (AMD EPYC), summing to 3.2 min.", "r²SCAN single point with band energies (54 atoms, 8 k-points, bands at 22 k-points, cell with vacuum): 90 s on 16 vCPUs (AMD EPYC).", "r²SCAN single point with band energies, 2 runs (6 atoms, bands at 1 k-point): 8 s (72 k-points) and 11 s (135 k-points) on 4 vCPUs (AMD EPYC).", "HSE06 single point with band energies (6 atoms, 135 k-points, bands at 1 k-point): 24 s on 16 vCPUs (AMD EPYC).", "HSE06 single point (36 atoms, 6 k-points, cell with vacuum): 11 min on 16 vCPUs (AMD EPYC).", "Together these used 14 vCPU-hours.", "These runs were for 7 cuts of its faces together."]}}